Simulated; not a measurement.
{"formula": "AgCuScCl6", "space_group": "C2/c", "property": "electric field gradients and quadrupole couplings", "method": {"name": "r²SCAN+U (U = 3 eV on Cu)", "program": "dft", "known_error": "In our tests on 74 crystals, none a known magnet or with a U, 83 quadrupole couplings lay typically 10% from the measured ones, but small ones can be far off, and in four salts with nearly degenerate d orbitals Fe's Mössbauer splittings were mostly 1.6 to 3 times too large."}, "notes": ["The gradients are for atoms at rest. Vzz is the tensor's principal value of largest size. A coupling is the size of eQVzz/h, for the isotope's tabulated quadrupole moment Q (Stone, IAEA, INDC(NDS)-0833, 2021). A site's number counts its element's sites in the structure's order.", "The gradients are those of the magnetic state, whose order, uneven filling of the orbitals or slight distortion can give a site a gradient or an asymmetry that the structure's symmetry forbids. Where it makes a site's atoms differ, the largest is given. An NQR line leaves out the hyperfine field of that order, which would split it.", "The remaining notes are on the crystal's structure and ground state.", "In our tests on five chlorides and bromides, the gap in r²SCAN with a U was up to 1.5 eV too narrow.", "r²SCAN+U can choose the wrong magnetic order, or give one to a crystal that really has none.", "Where Cu is beyond divalent, the gap and the moments can be false: r²SCAN with a U gave both to LaCuO₃, whose films are paramagnetic metals (Wang et al., arXiv:2504.07369, 2025).", "With a U, an order of the d orbitals can distort a crystal far more than it really does."], "caution": "Some of these results are doubtful; see the notes after them.", "values": {"sites": {"Ag": {"Vzz_1e21_V_per_m2": -6.93, "asymmetry": 0.16}, "Cu": {"Vzz_1e21_V_per_m2": -15.9, "asymmetry": 0.0, "Vzz_axis": "at 86° to its shortest bond (to Cl)", "isotope": "63Cu", "quadrupole_coupling_size_MHz": 84.6, "highest_NQR_line_MHz": 42.3}, "Sc": {"Vzz_1e21_V_per_m2": 1.4, "asymmetry": 0.12, "isotope": "45Sc", "quadrupole_coupling_size_MHz": 7.43, "highest_NQR_line_MHz": 1.59}, "Cl1": {"Vzz_1e21_V_per_m2": -10.0, "asymmetry": 0.99, "isotope": "35Cl", "quadrupole_coupling_size_MHz": 19.8, "highest_NQR_line_MHz": 11.4}, "Cl2": {"Vzz_1e21_V_per_m2": 7.77, "asymmetry": 0.75, "isotope": "35Cl", "quadrupole_coupling_size_MHz": 15.4, "highest_NQR_line_MHz": 8.37}, "Cl3": {"Vzz_1e21_V_per_m2": -11.6, "asymmetry": 0.68, "isotope": "35Cl", "quadrupole_coupling_size_MHz": 22.9, "highest_NQR_line_MHz": 12.3}}}, "structure": {"cell": {"a": 6.551, "b": 10.603, "c": 12.051, "beta": 92.36}, "sites": [["Ag", "4a", 0, 0, 0], ["Cu", "4e", 0, 0.341, 0.25], ["Sc", "4e", 0, 0.6816, 0.25], ["Cl", "8f", 0.1331, 0.4983, 0.3659], ["Cl", "8f", 0.1633, 0.1688, 0.8782], ["Cl", "8f", 0.1735, 0.1874, 0.3556]], "relaxed_in": "r²SCAN+U (U = 3 eV on Cu)", "starting_structure": "a calculated one from the Alexandria database"}, "ground_state": {"method": "r²SCAN+U", "program": "dft", "energy_above_hull_meV_per_atom": 24, "magnetic_order": "antiferromagnetic"}, "notes_on_the_results": {"notes": ["By Löwdin's projections, Cu's d orbitals hold 9.43 electrons, and dxy + dx²−y² − (dxz + dyz)/2 − dz² is −0.53, with z along the axis of Vzz. These counts move charge from anions to cations, so they compare only between sites with like neighbours, and to about 0.03 electron. A positive imbalance makes Vzz more positive, but uneven p orbitals, which aren't counted, often outweigh it.", "Where the asymmetry is near 1, Vzz's sign and axis say little.", "The remaining notes are on the crystal's structure and ground state.", "The crystal's relaxation began in space group P-31c with 18 atoms in the primitive cell, and didn't keep that symmetry.", "The electrons with a U may settle in several states, and this is the lowest that a search found in this cell."]}, "run_times": {"this_property": ["r²SCAN+U single point with electric field gradients (18 atoms, 108 k-points, spin-polarised): 62 s on 16 vCPUs (AMD EPYC).", "r²SCAN+U single point (18 atoms, 108 k-points, spin-polarised): 2.1 min on 16 vCPUs (Intel Xeon).", "Together these used 50 vCPU-minutes."]}}